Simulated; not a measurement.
{"formula": "La2CrO5", "space_group": "Pnma", "property": "relaxed structure and formation energy", "method": {"name": "r²SCAN+U (U = 1 eV on Cr)", "program": "dft", "known_error": "On oxides and halides with a U in our tests, it missed measured formation enthalpies by 0.03 eV per atom and volumes by 1% on average. Its competing phases and elements may have used any of our builds. Put on one zero, their energies agreed within 0.13 meV per atom in nine of ten, but about one magnetic run in fifty ended in another state."}, "notes": ["A learned potential took the relaxation's first steps, and DFT finished it. No distortion of lower symmetry was looked for, except any that an order of spins or orbitals brings, so the crystal may be unstable against one.", "The hull is built from a list of measured and predicted phases of these elements, in the same method. Most of those were relaxed by a learned potential and then loosely by DFT, which in a few left the potential's cell as it was.", "The energies of the metals with a U, and of O₂, F₂ and Cl₂, each have a shift that is fitted to measured formation enthalpies.", "A label such as La1 counts that element's sites, in the structure's order.", "The formation energy is relative to double hcp La, Cr's fitted energy and O₂'s fitted energy.", "Our list of phases has no other structure of this formula, so none was compared.", "In our tests on oxides, the gap in r²SCAN with a U missed measured ones by 0.5 eV on average, and was about as often too wide as too narrow.", "r²SCAN+U can choose the wrong magnetic order, or give one to a crystal that really has none."], "caution": "Some of these results are doubtful; see the notes after them.", "structure": {"cell": {"a": 10.919, "b": 4.013, "c": 11.043}, "sites": [["La", "4c", 0.0875, 0.25, 0.2135], ["La", "4c", 0.1382, 0.25, 0.5597], ["Cr", "4c", 0.1991, 0.25, 0.8676], ["O", "4c", 0.0475, 0.25, 0.8199], ["O", "4c", 0.2273, 0.25, 0.0285], ["O", "4c", 0.2654, 0.25, 0.3707], ["O", "4c", 0.2929, 0.25, 0.733], ["O", "4c", 0.4885, 0.25, 0.0998]], "relaxed_in": "r²SCAN+U (U = 1 eV on Cr)", "before_relaxation": {"source": "a calculated one from the Alexandria database", "space_group": "Pnma", "cell": {"a": 10.964, "b": 4.012, "c": 11.232}, "sites": [["La", "4c", 0.0911, 0.25, 0.2161], ["La", "4c", 0.1383, 0.25, 0.5581], ["Cr", "4c", 0.1965, 0.25, 0.8693], ["O", "4c", 0.0421, 0.25, 0.8246], ["O", "4c", 0.2263, 0.25, 0.03], ["O", "4c", 0.2633, 0.25, 0.3727], ["O", "4c", 0.2877, 0.25, 0.7316], ["O", "4c", 0.489, 0.25, 0.1002]]}}, "values": {"formation_energy_eV_per_atom": -3.21, "energy_above_hull_meV_per_atom": 41, "band_gap_eV": 1.67, "gap_is_direct": false, "least_direct_gap_eV": 1.68, "density_g_per_cm3": 5.63, "volume_Å3_per_atom": 15.12, "magnetic_order": "antiferromagnetic", "kind_of_order_is_decided_in_this_method": true, "net_moment_μB_per_formula_unit": 0.0, "dimensions_of_bonding": 3, "is_polar": false, "nearest_neighbours_Å": {"Cr–O": 1.74, "La–O": 2.33}, "neighbours": {"La1": "7 O at 2.33 to 2.61 Å", "La2": "8 O (7 at 2.40 to 2.55 and 1 at 3.04 Å) [LaO₈ cube]", "Cr": "5 O (3 at 1.74 to 1.81 and 2 at 2.04 Å)", "O1": "1 Cr at 1.74 Å and 3 La (2 at 2.52 and 1 at 3.04 Å)", "O2 and O4": "1 Cr at 1.80 to 1.81 Å and 3 La at 2.40 to 2.55 Å", "O3": "2 Cr at 2.04 Å (158° apart) and 2 La at 2.51 and 2.61 Å", "O5": "4 La (1 at 2.33, 1 at 2.40 and 2 at 2.48 Å)"}, "shortest_distances_of_other_pairs_Å": {"La–Cr": 3.42, "La–La": 3.86}, "lowest_mixture_of_other_formulas": [{"formula": "LaCrO3", "space_group": "Pnma", "share_of_atoms": 0.417, "formation_energy_eV_per_atom": -3.199, "structure_is_from": "the Materials Project"}, {"formula": "La2CrO6", "space_group": "C2/c", "share_of_atoms": 0.375, "formation_energy_eV_per_atom": -3.02, "structure_is_from": "the Materials Project"}, {"formula": "La2O3", "space_group": "P-3m1", "share_of_atoms": 0.208, "formation_energy_eV_per_atom": -3.771, "structure_is_from": "the Materials Project"}], "energy_above_that_mixture_meV_per_atom": 41}, "notes_on_the_results": {"notes": ["Through its 7 O, La1 shares edges with 7 La and 2 Cr, and corners with 3 Cr. Through its 8 O, La2 shares edges with 9 La and 3 Cr. Through its 5 O, Cr shares edges with 5 La, and corners with 3 La and 2 Cr (Cr–O–Cr 158°).", "Occupations of the d shells' natural orbitals, out of 1 for each spin, with U = 1 eV on Cr: Cr, majority 0.98, 0.97, 0.41, 0.39, 0.35 and minority 0.31, 0.29, 0.27, 0.16, 0.14.", "The electrons with a U may settle in several states, and this is the lowest that a search found in this cell.", "The band gap is indirect, from the zone-boundary point k = (0.5, 0, 0) to a point near k = (0, 0.4, 0). The least direct gap lies at the zone-boundary point k = (0, 0.5, 0.5). Here k is in the reciprocal axes of the conventional cell."]}, "run_times": {"relaxation_and_ground_state": ["The learned potential PET-OMat, first guess at the structure, which DFT may not use (32 atoms): 8 s on 4 vCPUs (Intel Xeon).", "r²SCAN+U single point, 10 runs (32 atoms): from 20 s (20 k-points, light settings) to 52 s (20 k-points, spin-polarised, light settings) on 4 vCPUs, summing to 6.0 min.", "r²SCAN+U single point, 10 runs (spin-polarised): from 12 s (32 atoms, 20 k-points, light settings) to 63 s (32 atoms, 90 k-points) on 16 vCPUs, summing to 4.8 min.", "r²SCAN+U search for the lowest filling of the orbitals, 2 runs (32 atoms, 6 k-points, spin-polarised, light settings): 43 s to 1.7 min each on 4 vCPUs.", "r²SCAN+U relaxation (32 atoms, 20 k-points, spin-polarised, 7 steps): 33 s on 16 vCPUs (AMD EPYC).", "r²SCAN+U single point with band energies, 2 runs (32 atoms, 90 k-points, spin-polarised): 85 s (bands at 40 k-points) and 2.0 min (bands at 60 k-points) on 16 vCPUs (AMD EPYC).", "Together these used 2.9 vCPU-hours."]}}